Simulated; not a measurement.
{"formula": "CdP4", "space_group": "P2_1/c", "property": "Seebeck coefficient against doping and temperature", "of": {"carriers": "electrons"}, "method": {"name": "Boltzmann equation at a constant relaxation time, on HSE06's bands with spin–orbit coupling, as our own script fitted them to its levels and r²SCAN's", "program": "The DFT code and BoltzTraP2 26.3.1", "known_error": "In our tests on 16 doped crystals with gaps under 1 eV in r²SCAN, it missed 66 measured coefficients by 20 μV/K in the median, and nine in ten by under 70."}, "notes": ["BoltzTraP2 interpolated the bands from 483 k-points that symmetry leaves distinct, and misses further points near the edges by about 1 meV.", "Each mass is that of one parabolic band with as many electrons and the same conductivity or Seebeck coefficient. Those are of the electrons alone, and count the undoped crystal's own among them.", "The values without an axis are for grains of all orientations side by side. In so low a symmetry the axes are the conductivity's principal ones, which are found anew at each doping and temperature.", "While one sign of carrier conducts, the coefficient depends on how the relaxation time changes with energy, and not on its length. The second set of values has scattering in proportion to the density of states, which in doped crystals missed measurements by more, nearly always falling short, and sometimes had the wrong sign.", "Doping only moves the Fermi level in the static crystal's bands, which is crude at 10²¹ per cm³. Phonon drag and polarons are left out, and whether the crystal can be so doped or so heated isn't calculated."], "caution": "Some of these results are doubtful; see the notes after them.", "structure": {"cell": {"a": 5.289, "b": 5.176, "c": 7.66, "beta": 99.41}, "sites": [["Cd", "2a", 0, 0, 0], ["P", "4e", 0.2623, 0.2104, 0.7519], ["P", "4e", 0.3995, 0.602, 0.1003]], "relaxed_in": "r²SCAN", "starting_structure": "a measured one from the Crystallography Open Database"}, "values": {"net_doping_per_cm3": [1e+18, 1e+19, 1e+20, 1e+21], "seebeck_coefficient_microvolt_per_K": {"300 K": [-475, -281, -122, -33], "600 K": [-582, -386, -201, -67], "900 K": [-615, -446, -255, -104]}, "seebeck_coefficient_with_scattering_by_density_of_states_microvolt_per_K": {"300 K": [-408, -216, -63, -18], "600 K": [-510, -314, -139, -32], "900 K": [-498, -376, -191, -47]}, "seebeck_coefficient_by_axis_microvolt_per_K": {"best conducting": {"300 K": [-481, -288, -130, -28], "600 K": [-591, -394, -208, -57], "900 K": [-637, -448, -254, -87]}, "second": {"300 K": [-459, -265, -116, -40], "600 K": [-571, -374, -188, -86], "900 K": [-552, -451, -264, -133]}, "third": {"300 K": [-476, -282, -109, -42], "600 K": [-572, -376, -197, -79], "900 K": [-619, -436, -247, -119]}}, "conductivity_over_relaxation_time_1e18_per_ohm_m_s": {"300 K": [0.055, 0.54, 5.0, 37], "600 K": [0.048, 0.48, 4.6, 37], "900 K": [0.045, 0.44, 4.2, 36]}, "conductivity_over_relaxation_time_by_axis_1e18_per_ohm_m_s": {"best conducting": {"300 K": [0.086, 0.86, 8.3, 69], "600 K": [0.081, 0.81, 7.9, 66], "900 K": [0.077, 0.76, 7.4, 62]}, "second": {"300 K": [0.04, 0.39, 3.5, 23], "600 K": [0.032, 0.32, 2.9, 24], "900 K": [0.029, 0.28, 2.6, 25]}, "third": {"300 K": [0.038, 0.38, 3.1, 20], "600 K": [0.031, 0.31, 2.8, 21], "900 K": [0.028, 0.27, 2.6, 21]}}, "undoped_seebeck_coefficient_microvolt_per_K": {"600 K": 266, "900 K": 187}, "undoped_seebeck_coefficient_with_scattering_by_density_of_states_microvolt_per_K": {"600 K": 694, "900 K": 429}, "undoped_seebeck_coefficient_by_axis_microvolt_per_K": {"best conducting": {"600 K": 694, "900 K": 517}, "second": {"600 K": -487, "900 K": -318}, "third": {"600 K": 285, "900 K": 180}}, "undoped_conductivity_over_relaxation_time_1e18_per_ohm_m_s": {"600 K": 0.00022, "900 K": 0.012}, "undoped_conductivity_over_relaxation_time_by_axis_1e18_per_ohm_m_s": {"best conducting": {"600 K": 0.00032, "900 K": 0.017}, "second": {"600 K": 0.00018, "900 K": 0.011}, "third": {"600 K": 0.00014, "900 K": 0.0077}}, "undoped_carriers_of_each_sign_per_cm3": {"600 K": 1600000000000000.0, "900 K": 1e+17}, "fermi_level_above_the_conduction_band_bottom_eV": {"300 K": [-0.08, -0.01, 0.08, 0.32], "600 K": [-0.22, -0.09, 0.04, 0.31], "900 K": [-0.38, -0.2, -0.01, 0.29]}, "conductivity_mass_in_electron_masses": {"300 K": [0.52, 0.52, 0.57, 0.75], "600 K": [0.59, 0.59, 0.62, 0.76], "900 K": [0.65, 0.65, 0.67, 0.78]}, "seebeck_mass_in_electron_masses": {"300 K": [0.86, 0.88, 0.99, 1.1], "600 K": [1.0, 1.0, 1.0, 1.1], "900 K": [1.1, 1.1, 1.1, 1.3]}, "highest_power_factor_over_relaxation_time_1e10_W_per_m_K2_s": {"300 K": 7.6, "600 K": 21, "900 K": 39}, "doping_at_that_power_factor_per_cm3": {"300 K": 2e+20, "600 K": 3e+20, "900 K": 1e+21}, "seebeck_coefficient_at_that_power_factor_microvolt_per_K": {"300 K": -97, "600 K": -139, "900 K": -104}, "with_a_coefficient_of_at_least_100_microvolt_per_K": {"highest_power_factor_over_relaxation_time_1e10_W_per_m_K2_s": {"300 K": 7.6}, "doping_at_that_power_factor_per_cm3": {"300 K": 2e+20}, "seebeck_coefficient_at_that_power_factor_microvolt_per_K": {"300 K": -100}}, "gap_of_these_bands_eV": 1.03}, "ground_state": {"method": "r²SCAN", "program": "dft", "energy_above_hull_meV_per_atom": 0, "magnetic_order": "none"}, "notes_on_the_results": {"notes": ["The bands are r²SCAN's, corrected by a fit to HSE06's own levels at 52 k-points. Near the edges the fit misses a point that is left out of it by about 4 meV, on average.", "The bands have a gap of 1.03 eV, against a gap of 0.62 eV in r²SCAN with spin–orbit coupling.", "Within 0.3 eV of their bottom, the conduction bands have minima at a point near k = (0.11, 0, −0.21) (2 valleys) and at Γ (one valley, 0.27 eV higher). Here k is in the reciprocal axes of the conventional cell. Valleys with a barrier of under 15 meV between them count as one.", "The undoped crystal's own electrons and holes change the coefficient by 10 μV/K or more up to 10¹⁸ per cm³ at 900 K, and the second set's often at heavier doping and lower temperature too. Those values hang on the gap, and on giving electrons and holes the same relaxation time.", "The undoped values hang on the gap, and the coefficient above all on the assumption that electrons and holes have the same relaxation time. At 600 K they hold only for a perfect crystal, since a real one's defects can outnumber so few carriers. At 600 K the coefficient can be tens of μV/K off, since the sums count no state over 18 kT from the Fermi level. At 300 K the gap is too wide for the sums to give them.", "The highest power factor is sought among the dopings of 10¹⁷ to 10²¹ per cm³ that give the coefficient the carriers' own sign, and leave the Fermi level within 0.5 eV of the gap. At 900 K it is still rising at one of those limits. At 300 K its coefficient is under 100 μV/K in size, so the carriers' own conduction of heat would leave a poor thermoelectric.", "The remaining notes are on the crystal's structure and ground state.", "At its size, the gap in r²SCAN is typically 20 to 40% too narrow, by our tests, and can be under half the real one."]}, "run_times": {"this_property": ["r²SCAN+SOC single point with band energies, 7 runs (10 atoms, 90 k-points): from 12 s (bands at 11 k-points) to 22 s (bands at 111 k-points) on 16 vCPUs (AMD EPYC), summing to 2.1 min.", "Gaussian-process model of a hybrid's correction to the bands, 3 runs: 1 to 2 s each on 4 vCPUs (AMD EPYC), summing to 5 s.", "HSE06+SOC single point with band energies, 2 runs (10 atoms, 24 k-points, light settings): 71 s (bands at 18 k-points) and 1.7 min (bands at 23 k-points) on 16 vCPUs (AMD EPYC).", "BoltzTraP2, band interpolation and Boltzmann transport (10 atoms, 7 bands, 483 irreducible k-points): 5 s on 4 vCPUs (AMD EPYC).", "BoltzTraP2, band interpolation and search for valleys (10 atoms, 7 bands, 483 irreducible k-points): 4 s on 4 vCPUs (AMD EPYC).", "Together these used 80 vCPU-minutes."]}}